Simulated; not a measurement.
{"formula": "Ca2AsPO7", "space_group": "Cm", "property": "Bader charges", "method": {"name": "r²SCAN, with Bader's analysis of the density", "program": "our DFT code", "known_error": "In our tests on over 100 crystals, our DFT code's and VASP's mean charges of an element differed by 0.01 e in the median, and by about 0.3 e at most, in perchlorates, where our DFT code's match a calculation with all the electrons."}, "notes": ["Sites are numbered by element in the order of the structure's list, and are given only where an element's atoms differ by 0.05 e or more.", "A Bader charge is not an oxidation state: in a salt it's usually smaller, and in an alloy it also counts how the atoms share the space.", "Our own script averages the atoms' charges, and gives any maximum of the density on a bond between two like atoms of a non-metal or metalloid to those atoms.", "The remaining notes are on the crystal's structure and ground state.", "The gap in r²SCAN is typically 20 to 30% too narrow, by our tests."], "structure": {"cell": {"a": 6.946, "b": 9.217, "c": 4.781, "beta": 100.84}, "sites": [["Ca", "4b", 0, 0.1928, 0], ["As", "2a", 0.2847, 0, 0.5874], ["P", "2a", 0.7253, 0, 0.4142], ["O", "2a", 0.148, 0, 0.2635], ["O", "2a", 0.5294, 0, 0.5433], ["O", "2a", 0.8857, 0, 0.6808], ["O", "4b", 0.2276, 0.363, 0.2344], ["O", "4b", 0.2668, 0.1523, 0.7683]], "relaxed_in": "r²SCAN", "starting_structure": "a calculated one from the Open Quantum Materials Database"}, "values": {"mean_charges_e": {"Ca": 1.66, "As": 2.9, "P": 3.88, "O": -1.44}, "charges_of_unlike_sites_e": {"O1": -1.29, "O2": -1.49, "O3": -1.57, "O4": -1.58, "O5": -1.29}, "mean_basin_volumes_Å3": {"Ca": 12.3, "As": 7.4, "P": 2.8, "O": 16.5}}, "ground_state": {"method": "r²SCAN", "program": "our DFT code", "energy_above_hull_meV_per_atom": 25, "magnetic_order": "none"}, "run_times": {"this_property": ["Our DFT code, r²SCAN single point with Bader charges (11 atoms, 288 k-points): 34 s on 4 vCPUs (AMD EPYC)."]}}